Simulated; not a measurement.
{"formula": "BaNi", "space_group": "P6_3/mmc", "property": "magnetic moments under pressure", "method": {"name": "r²SCAN+rVV10, from cells of slightly less and more volume with the shape and atoms relaxed, at 0 K", "program": "dft", "known_error": "In our tests of r²SCAN on three strongly magnetic metals, the net moment's fall with pressure was within 12% of the measured one in two of them, but three times too small in YFe₂, and in 29 crystals whose d ln m/d ln V was 1 or more, another meta-GGA found no magnetic order in half, and typically differed by a factor of two in the rest."}, "notes": ["Its molecules, chains or layers are only weakly bound to one another, so the modulus, and any slope per GPa, is rough."], "caution": "The crystal's structure or ground state is in some doubt; see the notes after the results.", "values": {"log_moment_slope_with_log_volume": 1.24, "hydrostatic_bulk_modulus_GPa": 20.9}, "structure": {"cell": {"a": 4.182, "c": 16.855}, "sites": [["Ba", "4f", "1/3", "2/3", 0.6276], ["Ni", "2b", 0, 0, 0.25], ["Ni", "2c", "1/3", "2/3", 0.25]], "relaxed_in": "r²SCAN+rVV10", "starting_structure": "a calculated one from the Open Quantum Materials Database"}, "ground_state": {"method": "r²SCAN+rVV10", "program": "dft", "energy_above_hull_meV_per_atom": 39, "magnetic_order": "antiferromagnetic", "kind_of_order_is_decided_in_this_method": false}, "notes_on_the_results": {"notes": ["With 2% less and more volume (steps of 0.02 in ln V), and the shape and atoms relaxed, in the same magnetic order, the pressure changes by +0.44 and −0.40 GPa, which is a bulk modulus of 20.9 GPa. Each 1% of volume changes a by 0.22% and c by 0.55%.", "The integral of the spin density's size, which is 0.25 μB per atom, changes by −2.52% when squeezed and by +2.45% when stretched, so d ln m/d ln V is 1.24.", "The remaining notes are on the crystal's structure and ground state.", "The magnetic order is undecided, since the lowest states are too close to rank with confidence. DFT often gives a metal weak moments that the real one lacks, so this one's may not be real."]}, "run_times": {"this_property": ["r²SCAN+rVV10 relaxation in a fixed cell, 5 runs (8 atoms, 432 k-points, spin-polarised): from 19 s (1 step) to 40 s (3 steps) on 16 vCPUs, summing to 2.3 min."]}}